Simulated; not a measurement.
{"material": "P2₁/c MoO₂(010) on Pm-3m NbIr₃(111)", "family": "joints between two conductors", "design": {"substrate": "NbIr3", "film": "MoO2", "fit": 1}, "method": "One abrupt interface between two stoichiometric slabs in vacuum, at 0 K, with the film strained to the substrate. Indices are on the axes of each space group's standard setting. Each crystal was relaxed beforehand in r²SCAN+rVV10 in VASP. The learned potential PET-MAD ranked its faces and endings, and with D3 chose the arrangement, and but for magnetic metals and some other magnets set the film's thinning and inner displacements and each slab's far face, which DFT holds as they are. r²SCAN+rVV10 in our DFT code (PAW, 480 eV, dipole correction) relaxed up to 6 Å on each side of the interface, and the same atoms of each slab alone, for up to three pairs of endings. The values are those of the pair with the highest work of separation less the cost of its two cuts, which is the potential's less what the bare slabs gain in DFT.", "check_against_measurements": {"summary": "The works were compared with published values for 30 pairs. The 6 pairs of solid elements, whose values rest on estimated surface energies, were 0.27 J/m² off (root mean square), but the 24 of a metal on a carbide, nitride or boride, mostly measured as liquid drops and then raised by 28% (the median by which the solid metals' calculated surface energies exceed their liquids' measured surface tensions), were 1.3 J/m² too high on average, and their differences hardly beat predicting none (1.15 against 1.26 J/m²). The work functions of 41 faces, nearly all of elements, were 0.31 eV off, and 0.11 eV too low on average. Works between other compounds, and the distance, are unchecked. About a fifth of the library was added after this comparison: most of its magnets, ordered alloys and semimetals, every crystal of over 24 atoms, and those with Pr, Nd or a noble gas.", "properties": {"work of separation": {"bar": "missed, with an error in a change of 1.18 J/m², against a bar of 0.45 and 1.44 for predicting no change", "least_change_taken_as_resolved": "1.45 J/m²"}, "contact potential": {"bar": "missed, with an error in a change of 0.41 eV, against a bar of 0.30 and 0.82 for predicting no change", "least_change_taken_as_resolved": "0.45 eV"}}}, "warnings": ["MoO₂ is taken to have no magnetic order, and so has no spin here, whether or not r²SCAN would give it a moment.", "Nothing tests how far the two crystals would react in time, or whether this interface could be grown. Other faces, endings or oxygen contents can give very different values."], "substrate": {"formula": "NbIr3", "space_group": "Pm-3m", "lattice_lengths_A": [3.888, 3.888, 3.888], "face": "(111)", "cells_in_the_ending": 1, "outer_planes_before_relaxing": "NbIr₃, NbIr₃ at 2.2 Å", "on_the_relaxed_bare_face": "each element's outermost atom lies at a depth of 0.0 Å for Ir and 0.0 Å for Nb", "bare_work_function_eV": 5.35}, "film": {"formula": "MoO2", "space_group": "P2_1/c", "lattice_lengths_A": [5.534, 4.865, 5.636], "face": "(010)", "cells_in_the_ending": 1, "outer_planes_before_relaxing": "O₂, Mo₂ at 1.1 Å, O₂ at 2.1 Å, O₂ at 2.5 Å", "on_the_relaxed_bare_face": "each element's outermost atom lies at a depth of 0.0 Å for O and 1.3 Å for Mo", "note": "The lattice lengths are the unstrained crystal's, and the bare levels the strained film's.", "bare_work_function_eV": 6.17}, "fit": "1 cell of MoO₂(010) on 1 of NbIr₃(111), with [101] along [10-1], in 26.2 Å² and 54 atoms; the film is strained by −0.4% and −2.5% in the plane and +1.8% along its normal", "values": {"work_of_separation_J_per_m2": 2.94, "shortest_distance_across_A": 1.94, "contact_potential_eV": 0.82}, "standard_errors": {}, "definitions": {"work_of_separation_J_per_m2": "The energy to part the interface into two relaxed slabs, with the film still strained.", "shortest_distance_across_A": "The shortest distance between an atom of the substrate and one of the film.", "contact_potential_eV": "The film's work function less the substrate's, on the bare faces that join."}, "search": ["the learned potential PET-MAD, with D3's dispersion, relaxed 32 placings, and has a work of separation of 2.43 J/m² for this one", "NbIr₃ ends, before relaxing and in one cell of its face, in NbIr₃, NbIr₃ at 2.2 Å", "MoO₂ ends, before relaxing and in one cell of its face, in O₂, Mo₂ at 1.1 Å, O₂ at 2.1 Å, O₂ at 2.5 Å"], "other_endings": [], "bonding": "shortest distance across 1.94 Å (O–Nb, the film's atom first); contacts within 1.17 times their covalent radii and 0.7 Å of both atoms' shortest: O–Nb 3.8 per nm² at 1.94 Å, O–Ir 3.8 per nm² at 2.05 Å, Mo–Ir 7.6 per nm² at 2.47–2.48 Å", "structure": {"cell_A": [[5.498, 0.0, 0.0], [-2.749, 4.762, 0.0], [0.0, 0.0, 38.4]], "symbols": "Nb Ir Ir Ir Nb Ir Ir Ir Nb Ir Ir Ir Nb Ir Ir Ir Nb Ir Ir Ir Nb Ir Ir Ir O O Mo Mo O O O O Mo Mo O O O O Mo Mo O O O O Mo Mo O O O O Mo Mo O O", "substrate_atoms": 24, "positions_from_the_learned_potential_A": [[2.75, 1.59, 6.75], [-1.34, 3.95, 6.77], [0.0, 1.62, 6.77], [1.34, 3.95, 6.77], [-0.0, 3.18, 8.89], [4.12, 0.79, 8.94], [2.75, 3.17, 8.94], [1.38, 0.8, 8.94], [0.0, 0.0, 11.19], [1.37, 2.38, 11.19], [2.75, -0.0, 11.19], [-1.37, 2.38, 11.19], [2.75, 1.6, 13.39], [-1.38, 3.96, 13.43], [0.0, 1.59, 13.42], [1.37, 3.96, 13.43], [0.0, 3.15, 15.75], [4.11, 0.78, 15.64], [2.75, 3.18, 15.68], [1.38, 0.78, 15.65], [0.01, 0.05, 17.89], [1.41, 2.38, 18.0], [2.75, 0.06, 17.84], [4.09, 2.37, 17.97], [-0.03, 3.16, 31.65], [2.77, 2.73, 31.38], [1.29, 3.3, 30.29], [-1.28, 3.19, 30.21], [2.81, 4.36, 29.42], [-0.02, 4.47, 29.34], [1.37, 2.04, 28.93], [4.2, 1.89, 28.86], [0.18, 0.86, 27.84], [2.64, 0.97, 27.77], [1.37, 4.67, 26.89], [-1.3, 4.53, 26.77], [0.07, 2.16, 26.44], [2.75, 2.3, 26.35], [1.26, 3.35, 25.39], [-1.19, 3.2, 25.32], [2.82, 4.32, 24.45], [-0.0, 4.47, 24.37], [1.37, 2.07, 23.92], [4.19, 1.92, 23.84], [0.18, 0.8, 22.93], [2.64, 0.94, 22.85], [1.39, 4.63, 22.08], [-1.32, 4.41, 22.01], [0.07, 2.07, 21.35], [2.75, 2.24, 21.32], [1.29, 3.24, 20.31], [-1.21, 3.18, 20.29], [2.79, 4.54, 19.85], [0.0, 4.68, 19.87]], "relaxed_positions_A": [[2.75, 1.59, 6.75], [-1.34, 3.95, 6.77], [0.0, 1.62, 6.77], [1.34, 3.95, 6.77], [-0.0, 3.18, 8.89], [4.12, 0.79, 8.94], [2.75, 3.17, 8.94], [1.38, 0.8, 8.94], [0.0, 0.0, 11.19], [1.37, 2.38, 11.19], [2.75, 0.0, 11.19], [-1.37, 2.38, 11.19], [2.75, 1.58, 13.41], [-1.37, 3.95, 13.44], [-0.0, 1.58, 13.43], [1.38, 3.96, 13.43], [-0.0, 3.17, 15.77], [4.13, 0.78, 15.65], [2.74, 3.17, 15.66], [1.37, 0.78, 15.66], [0.02, 0.05, 17.92], [1.39, 2.37, 17.99], [2.75, 0.04, 17.87], [4.09, 2.35, 17.96], [-0.0, 3.19, 31.63], [2.8, 2.76, 31.35], [1.31, 3.33, 30.26], [-1.25, 3.22, 30.18], [2.83, 4.4, 29.4], [0.01, 4.5, 29.32], [1.4, 2.07, 28.9], [4.23, 1.93, 28.84], [0.21, 0.89, 27.81], [2.66, 1.0, 27.75], [1.4, 4.71, 26.86], [-1.27, 4.56, 26.75], [0.09, 2.2, 26.41], [2.78, 2.34, 26.32], [1.29, 3.39, 25.36], [-1.17, 3.24, 25.29], [2.84, 4.34, 24.44], [0.02, 4.5, 24.34], [1.4, 2.1, 23.89], [4.22, 1.95, 23.81], [0.2, 0.85, 22.9], [2.67, 0.98, 22.81], [1.43, 4.64, 22.07], [-1.3, 4.39, 22.02], [0.11, 2.08, 21.32], [2.78, 2.28, 21.31], [1.33, 3.27, 20.3], [-1.16, 3.22, 20.27], [2.82, 4.57, 19.85], [0.05, 4.72, 19.91]], "largest_force_eV_per_A": 0.059}, "run_times": ["structure search with the learned potential PET-MAD and D3 (54 atoms): 578 s on 16 vCPUs (AMD EPYC).", "r²SCAN+rVV10 relaxation of a slab in our DFT code, 3 runs (24 to 54 atoms): 46 to 180 s each on 16 vCPUs (AMD EPYC).", "r²SCAN+rVV10 single point of a slab in our DFT code, 3 runs (24 to 54 atoms): 22 to 94 s each on 16 vCPUs (AMD EPYC)."]}